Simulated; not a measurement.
{"formula": "RaZn2P2", "space_group": "I4/mmm", "property": "orbital make-up of the electronic states", "method": {"name": "r²SCAN, with Löwdin's projections of the states", "program": "our DFT code", "known_error": "In our tests on 61 crystals, our DFT code and VASP agreed within 0.05 eV on a centre and 1 point on a share nine times in ten, but another choice of orbitals often changes a share by 10 to 60% of itself, and typically moves a centre by 0.1 eV, or by 0.3 for an early metal's d and 0.7 for a metal's p."}, "notes": ["Our DFT code projects the states on free atoms' orbitals, made orthogonal by Löwdin's method, and our own script averages over energy, so counts and shares are approximate.", "A shell's centre is the mean energy of the middle 80% of its filled states, over all its element's atoms, and its marks are the means around their 10% and 90% points. Its count includes its share of the bonds, so a formally empty shell has one too.", "In our tests against measurement (in arXiv:1505.05245 and arXiv:2007.11150), r²SCAN put the d states of Zn and Cd 1.6 to 3.2 eV too high.", "Energies are from the valence-band top, and states are counted down to −17 eV. A shell may have gaps between its marks, so its centre is a mean and needn't be a level. Weight in a distant band can pull a mark far out, and the centre too.", "The shares of the highest filled and the lowest empty state are means over any states that are degenerate with them. Those within 0.3 eV can differ, since a flatter band nearby can outweigh that state.", "The empty d shell of Ra is projected on for the shares, and not for the counts.", "The d shell of Ra is wide enough to take in part of the neighbours' states, so its weight in the filled states can be too high.", "The values leave out spin–orbit coupling.", "The remaining notes are on the crystal's structure and ground state.", "Nearly all the compounds of Ra from which the hull is built are copies of like elements' compounds, so a missing competing phase is likelier than usual."], "caution": "Some of these results are doubtful; see the notes after them.", "structure": {"cell": {"a": 4.047, "c": 13.51}, "sites": [["Ra", "2a", 0, 0, 0], ["Zn", "4d", 0, 0.5, 0.25], ["P", "4e", 0, 0, 0.3553]], "relaxed_in": "r²SCAN", "starting_structure": "a guess, made by putting other elements into another crystal's structure, with its cell estimated from like compounds, by learned potentials and a fit to DFT's volumes"}, "values": {"filled_shells": {"Zn 3d": {"electrons_per_atom": 10.0, "centre_eV": -7.38, "lower_mark_eV": -7.7, "upper_mark_eV": -7.0}, "P 3p": {"electrons_per_atom": 4.8, "centre_eV": -2.67, "lower_mark_eV": -5.8, "upper_mark_eV": -0.8}}, "shares_within_0.3_eV_of_the_valence_band_top_percent": {"P 3p": 88, "Zn 3d": 4, "Ra 6d": 4, "the rest": 4}, "shares_within_0.3_eV_of_the_conduction_band_bottom_percent": {"Ra 6d": 55, "P 3p": 3, "Zn 3d": 1, "the rest": 41}, "shares_of_the_highest_filled_state_percent": {"P 3p": 92, "Zn 3d": 4, "the rest": 3}, "shares_of_the_lowest_empty_state_percent": {"Ra 6d": 56, "Zn 3d": 1, "the rest": 43}}, "ground_state": {"method": "r²SCAN", "program": "our DFT code", "energy_above_hull_meV_per_atom": 0, "magnetic_order": "none"}, "notes_on_the_results": {"notes": ["The rest of the states lies in shells that aren't named, such as most elements' outer s, or in no orbital, as between the atoms. At the conduction-band bottom it is so large that the named shells are a poor description. Most metals' empty p shells aren't projected on, so their neighbours' counts and shares take in part of that weight.", "The remaining notes are on the crystal's structure and ground state.", "In r²SCAN, a gap as narrow as this crystal's is often half the real one, or less."]}, "run_times": {"this_property": ["Our DFT code, r²SCAN single point with density of states, 2 runs (5 atoms, 8×8×8 k-mesh, 14×14×14 k-mesh for the density of states): 32 to 45 s each on 4 vCPUs (Intel Xeon).", "Of these, the runs added for the analysis of the shells (methods run: r²SCAN) used 2.1 vCPU-minutes.", "Of these, the runs added for the analysis of the band edges (methods run: r²SCAN) used 3.0 vCPU-minutes.", "A calculation may also rest on runs that weren't added for it."]}}